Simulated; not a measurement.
{"formula": "Ag2Mo2O7", "space_group": "P-1", "property": "point defect", "of": {"defect": "Fe on Mo's site", "site": ["Mo", "2i", 0.3293, 0.3247, 0.7472]}, "method": {"name": "r²SCAN supercell at one k-point, searched from several starting structures in PBEsol, relaxed in VASP, given its energies by single points in our DFT code, corrected for its size, and set against HSE06's band edges", "program": "VASP 6.6.1 for the supercells' structures, with our DFT code for their energies, our DFT code for the band edges and the permittivity, and pydefect 0.10.1 for the correction", "known_error": "Twenty-nine levels of Ti to Cu, nearly all in tetrahedral semiconductors, were 0.2 eV from measured ones on average, but both in gaps of over 3.5 eV were 0.8 too high; formation energies were 0.5 eV off for Schottky and Frenkel pairs, nearly all in halides, and a like calculation of neutral oxygen vacancies was 0.8 eV off. All those tests but the oxygen vacancies' had VASP's energies for the supercells, and not our DFT code's. The cells weren't relaxed again in our DFT code, which would usually change the energies only slightly. A capture's relaxation and emission peak are more sensitive to that."}, "notes": ["Only the nearest neighbours are listed, so longer bonds may be left out. In such a compound of Mo, HSE06's gap may be too wide as well as too narrow, and the levels' depths err with it. The edges' error also passes into the formation energies of charged states, and of those with a shallow or localised carrier.", "The remaining notes are on the crystal's structure and ground state.", "r²SCAN puts Cu's and Ag's filled d levels too high, so such a compound's gap is typically 0.8 to 1.5 eV too narrow, and can close."], "caution": "Some of these results are doubtful; see the notes after them.", "structure": {"cell": {"a": 6.07, "b": 7.523, "c": 7.672, "alpha": 111.51, "beta": 92.5, "gamma": 113.14}, "sites": [["Ag", "2i", 0.2061, 0.2135, 0.2255], ["Ag", "2i", 0.2266, 0.7286, 0.5428], ["Mo", "2i", 0.2408, 0.7295, 0.0433], ["Mo", "2i", 0.3293, 0.3247, 0.7472], ["O", "2i", 0.075, 0.3789, 0.8928], ["O", "2i", 0.1388, 0.7502, 0.8383], ["O", "2i", 0.1669, 0.0537, 0.6667], ["O", "2i", 0.2501, 0.3902, 0.5647], ["O", "2i", 0.3571, 0.6409, 0.2682], ["O", "2i", 0.374, 0.9904, 0.2174], ["O", "2i", 0.4955, 0.3347, 0.0329]], "relaxed_in": "r²SCAN", "starting_structure": "a measured one from the Crystallography Open Database"}, "values": {"host_band_gap_eV": 3.08, "stable_charges": null, "transition_levels": [{"charges": "+1/-1", "above_valence_band_eV": null, "below_conduction_band_eV": null}, {"charges": "-1/-2", "above_valence_band_eV": 2.17, "below_conduction_band_eV": 0.91}, {"charges": "-2/-3", "above_valence_band_eV": 2.54, "below_conduction_band_eV": 0.54}], "formation_energy_with_fermi_level_at_valence_band_top_eV": {"+1": null, "-1": 3.43, "-2": 5.61, "-3": 8.15}, "formation_energy_with_fermi_level_in_mid_gap_eV": 1.89, "growth_for_these_energies": {"chemical_potentials_from_elements_at_0_K_eV": {"Fe": -2.97, "Mo": -5.88}, "in_equilibrium_with": ["elemental Ag", "solid Ag₄Mo₅O₁₇ (structure by analogy)", "solid Fe₂O₃ from the Materials Project"]}, "unpaired_electrons": {"+1": 5, "-1": 3, "-2": 4, "-3": 5}, "capture_of_a_carrier": {"charge_before": -2, "captures": "hole", "zero_phonon_line_eV": 2.18, "relaxation_energy_eV": 0.72, "mean_phonon_energy_meV": 50, "huang_rhys_factor": 14.4, "classical_barrier_to_nonradiative_capture_eV": 0.73, "emission_peak_if_radiative_eV": 1.45, "emission_width_at_300_K_eV": 0.52}}, "ground_state": {"method": "r²SCAN", "program": "our DFT code", "energy_above_hull_meV_per_atom": 0, "magnetic_order": "none"}, "notes_on_the_results": {"notes": ["Charges from +2 to −4 were calculated, in a supercell of 88 atoms whose images lie 10.0 Å apart. There, at one mean-value k-point, away from Γ, VASP relaxed 37 defect structures with PBEsol, and then, with r²SCAN, the best at each charge that the defect held. A relaxation stops, often at its first step in the second functional, once it is predicted to gain under 4 meV more in the first or 8 meV in the second, and that gain is counted. One that runs out of steps may have up to 50 meV left. The size correction (after Kumagai and Oba) uses a static permittivity of 10 to 24 by axis. Of two sites it is on the one that is lowest at a charge of −4, by 0.05 eV in PBEsol. Its other charges were started only there, and on another site its levels may differ.", "Aligned by the mean electrostatic potential, HSE06's valence-band top lies 0.75 eV below r²SCAN's, and its conduction-band bottom 0.34 eV above r²SCAN's, whose gap is 2.00 eV with the supercell's settings. Unless it is said below, a deep level stays put while those edges move, so its depth changes by that edge's shift.", "The formation energies and levels are from single points in our DFT code with r²SCAN, at the same k-point, on the structures that VASP relaxed: the perfect cell's and the defect's at charges of +2, +1, 0, −1, −2, −3 and −4. The elements' energies are our DFT code's too, as the chemical potentials are. The structures, the spins, the orbitals that decide which states count and the relaxation that follows a capture are VASP's. So are r²SCAN's own gap and band edges above, and the energy by which the perfect crystal traps a carrier, which therefore compares only roughly with the energies here.", "At a charge of +1 the hole has a wide orbital made of the band's own states, so that hole's energy is counted from the valence-band top, and moves with it from r²SCAN to HSE06.", "At a charge of −3, with five unpaired electrons and 82% of the atoms' spin on one Fe, it has 4 O at 1.80 to 2.02 Å, where Mo had 4 O at 1.72 to 2.03 Å, and 2 Ag atoms have moved 0.9 to 1.1 Å towards the defect's site. At a charge of −2, with four unpaired electrons and 84% of the atoms' spin on one Fe, it has 4 O at 1.72 to 2.05 Å, where Mo had 4 O at 1.72 to 2.03 Å, and one Ag atom has moved 0.9 Å towards the defect's site. At a charge of −1, with three unpaired electrons and 79% of the atoms' spin on one Fe, it has 4 O at 1.69 to 1.95 Å, where Mo had 4 O at 1.72 to 2.03 Å, and one Ag atom has moved 0.7 Å towards the defect's site. At a charge of +1, with five unpaired electrons and 45% of the atoms' spin on one Fe, it has 5 O at 1.71 to 2.02 Å, where Mo had 4 O at 1.72 to 2.03 Å, and lies 0.3 Å off the site.", "By these energies the crystal can't form from O₂ at 1000 K and 1 bar (−1.10 eV for O), so the growth that needs the least of that gas is taken, whether or not it is the best.", "At a charge of −2 the defect can capture a hole from the valence-band top, which frees 2.18 eV. The atoms then move, by 3.9 amu^½ Å in mass-weighted distance, and give 0.72 eV to phonons, so the emission peaks at 1.45 eV. Of that relaxation, 0.18 eV is the correction for the cell's size, mostly for the ions' polarisation beyond it. The motion and its forces are only those within the cell. By the forces that set off that motion, the phonons' mean energy is 50 meV, and so the Huang–Rhys factor is 14. That makes the band 0.45 eV wide at half its height in the cold, and 0.52 eV at 300 K. The two states' parabolas cross 0.73 eV up, which is the classical barrier to capture without light. Any error in HSE06's gap passes into these energies. Stiff modes rule the phonons' mean energy, so the Huang–Rhys factor is a lower bound. This isn't the light of a transition within Fe's own d or f shells, which wasn't calculated. The hole is taken from its band's edge, though by this method it first traps itself in this crystal, by 0.35 eV, which would lower the zero-phonon line by as much. In our tests in GaN, this method's emission peaks were 0.15 to 0.9 eV too low.", "Where Fe has a partly filled d or f shell, its levels are less sure, since r²SCAN misplaces such a shell. At a charge of +2 a state with four unpaired electrons lay lowest in PBEsol, but had some of its charge in a band. So the one that was kept, with no unpaired electrons, may be an excited state, and that charge more stable than it seems.", "This method gives each carrier all of its band edge's move from r²SCAN to HSE06, or none of it, though a carrier may really take a part. Carriers that several atoms near the defect share are given none, which may leave the calculated state too low at a charge of +2 and +1. Carriers in a wide orbital are given all of it, which raises the calculated state by 1.5 eV at a charge of +2, 0.7 eV at +1 and 0.7 eV at 0, and may be too much. So the energy at a charge of +2, +1 or 0 turns on that, and isn't settled. That leaves the list of stable charges and the level (+1/−1) unsettled.", "These numbers aren't settled, and are only for information. The charges that came out stable are +1, −1, −2 and −3. With the Fermi level at the valence-band top, the formation energy came out at 3.60 eV at a charge of +2, 2.64 eV at +1 and 3.31 eV at 0. Counted from the valence-band top, the runs put the level (+1/−1) at 0.40 eV.", "With the Fermi level at the valence-band top, the formation energy is 13.05 eV at a charge of −4. By these runs that charge is never stable, and in a larger cell the defect may not keep it.", "With the Fermi level less than 0.37 eV below the conduction-band bottom its energy is below zero, so it would form until it had pushed the Fermi level back.", "Another form of this crystal is 2 meV per atom lower, so this one may be unstable to a distortion that this supercell can't hold."]}, "run_times": {"this_property": ["Our DFT code, r²SCAN single point (22 atoms, 36 k-points): 15 s on 4 vCPUs (AMD EPYC).", "Our DFT code, HSE06 single point with band energies (22 atoms, 36 k-points, bands at 2 k-points): 2.8 min on 16 vCPUs (AMD EPYC).", "Our DFT code, r²SCAN single point with band energies (22 atoms, 64 k-points, bands at 4 k-points): 10 s on 16 vCPUs (AMD EPYC).", "Our DFT code, r²SCAN DFPT Γ-point phonons, permittivity and Born charges with their ground state (22 atoms, 64 k-points, further k-points of its own for the field's response): 92 s on 16 vCPUs (AMD EPYC).", "pydefect, finite-size charge corrections, 44 runs: 2 to 4 s each on 4 vCPUs, summing to 1.9 min.", "Our DFT code, r²SCAN single point, 8 runs (88 atoms, 1 k-point): from 46 s to 2.7 min (spin-polarised, charged cell) on 4 vCPUs (Intel Xeon), summing to 11 min.", "Its runs, timed or not, include those on the perfect crystal, and any on an element, but not those behind its hull of competing phases."]}}